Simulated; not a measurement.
{"formula": "FeRhIr6", "space_group": "P4/mmm", "property": "altermagnetism and spin splitting", "method": {"name": "r²SCAN", "program": "dft", "known_error": "Its classing of a given order agreed with a second analysis for all 137 antiferromagnets in our tests, so it is as sure as the calculated order and structure."}, "notes": ["In the calculated order, spins are opposed in half of the Fe–Fe pairs at 3.82 Å and in all at 5.40 Å. The real crystal's pattern can be another.", "The values leave out spin–orbit coupling.", "The remaining notes are on the crystal's structure and ground state.", "r²SCAN puts the magnetic metals Cr, Fe and Co too low in energy beside many of their compounds, so one that has been made can seem unstable, most of all where that element is among its competing phases.", "r²SCAN can give a metal moments that are too large, or that the real one lacks, and can choose the wrong order."], "values": {"is_altermagnet": false, "largest_spin_moment_within_a_sphere_μB": 3.22}, "structure": {"cell": {"a": 3.819, "c": 7.64}, "sites": [["Fe", "1a", 0, 0, 0], ["Rh", "1b", 0, 0, 0.5], ["Ir", "1c", 0.5, 0.5, 0], ["Ir", "1d", 0.5, 0.5, 0.5], ["Ir", "4i", 0, 0.5, 0.2488]], "relaxed_in": "r²SCAN", "starting_structure": "a calculated one from the Alexandria database"}, "ground_state": {"method": "r²SCAN", "program": "dft", "energy_above_hull_meV_per_atom": 25, "magnetic_order": "antiferromagnetic"}, "notes_on_the_results": {"notes": ["It isn't an altermagnet, since a translation takes one spin's atoms to the other's, which makes the two spins' bands the same at every k-point. None of the orders that were searched is one."]}}